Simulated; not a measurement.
{"formula": "Sr2AlSbSe5", "space_group": "Cmc2_1", "property": "Mössbauer parameters", "of": {"nucleus": "121Sb"}, "method": {"name": "r²SCAN+rVV10", "program": "dft", "known_error": "In our tests its isomer shifts missed 16 measured ones by 0.5 mm/s on average, and its quadrupole couplings missed 83 measured ones of various elements, three of them Sb's, by 10% in the median."}, "notes": ["The parameters are for atoms at rest. Velocities are for the γ ray of 37.13 keV. The coupling is eQVzz, for the ground level's tabulated quadrupole moment Q of −543 mb (Stone, IAEA, INDC(NDS)-0833, 2021).", "The isomer shift is against InSb, from the density at the nucleus by a straight line that is fitted to the measured shifts of 16 sites. In our tests that line put InSb itself at +0.47 mm/s, and not at zero. How well it ranks similar crystals hasn't been tested.", "Spin–orbit coupling is left out, which can move the gradients at and beside Sb. In our tests it moved some heavy elements' by next to nothing, and Bi's in Bi₂Se₃ by over half.", "The remaining notes are on the crystal's structure and ground state.", "The gap in r²SCAN+rVV10 is typically 20 to 30% too narrow, by our tests."], "values": {"sites": {"Sb": {"isomer_shift_mm_per_s": -7.52, "quadrupole_coupling_mm_per_s": 4.96, "Vzz_1e21_V_per_m2": -11.3, "asymmetry": 0.07, "Vzz_axis": "along b (towards a neighbouring Se)"}}}, "structure": {"cell": {"a": 4.091, "b": 18.236, "c": 12.946}, "sites": [["Sr", "4a", 0, 0.1135, 0], ["Sr", "4a", 0, 0.1255, 0.3542], ["Al", "4a", 0, 0.4475, 0.2639], ["Sb", "4a", 0, 0.2042, 0.6499], ["Se", "4a", 0, 0.0246, 0.6668], ["Se", "4a", 0, 0.2866, 0.0016], ["Se", "4a", 0, 0.3202, 0.3137], ["Se", "4a", 0, 0.3472, 0.6753], ["Se", "4a", 0, 0.4928, 0.9242]], "relaxed_in": "r²SCAN+rVV10", "starting_structure": "a calculated one from the Alexandria database"}, "ground_state": {"method": "r²SCAN+rVV10", "program": "dft", "energy_above_hull_meV_per_atom": 12, "magnetic_order": "none"}, "notes_on_the_results": {"notes": ["By Löwdin's projections, Sb's valence shell holds 1.91 s and 2.38 p electrons, of which the p orbital along the axis of Vzz holds 0.83 electrons, and the two across it 0.78 each on average. These counts move charge from anions to cations, so they compare only between sites with like neighbours, and to about 0.03 electron. In our tests an imbalance of under 0.2 electron followed the gradient poorly. In a few test crystals an s electron was worth about −19 mm/s of shift, and a p electron +1."]}, "run_times": {"this_property": ["r²SCAN+rVV10 single point with electric field gradients (18 atoms, 80 k-points): 22 s on 16 vCPUs (AMD EPYC).", "r²SCAN+rVV10 single point (18 atoms, 80 k-points): 32 s on 16 vCPUs (AMD EPYC).", "Together these used 14 vCPU-minutes."]}}